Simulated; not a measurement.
{"property": "core-level binding energies and their shifts (XPS)", "surface": "AlN(10-10), with one OH on each top Al and one H on each top N", "species": "What this step leaves on the surface.", "step": "First ligand exchange, on AlN(10-10), with one OH on each top Al and one H on each top N: Si₂Cl₆ binds at O–H and loses Cl as HCl", "equation": "O–H* + Si₂Cl₆ → O–Si(SiCl₃)Cl₂* + HCl", "notation": "A star marks what is bound to the surface. SiCl₃ is trichlorosilyl.", "molecules": ["Si₂Cl₆, hexachlorodisilane (HCDS)", "HCl, hydrogen chloride"], "structure_from": "r²SCAN+rVV10 in our DFT code relaxed it, after a search with a learned potential. In that functional the step's energy is -0.96 eV, where a negative one is downhill. That doesn't show that the step occurs, and the product may have lower forms.", "series": ["Core levels after a step on several surfaces: Si₂Cl₆ binds at X–H and loses Cl as HCl, changing the surface"], "slab": "The slab was cut from the bulk crystal, with 4 bilayers and the same ending on its back. That and the lowest 2 bilayers are held. The best arrangements from annealing with the learned potential PET-MAD-S were at most 0.01 eV lower in DFT. Here its cell has 48 Al, 48 N, 12 O, 23 H, 2 Si and 5 Cl in all, on 0.93 nm², which makes 1.08 of the added species per nm². The clean face is metastable, as a rearranged form of a slab of 132 atoms lies about 1.3 eV lower in r²SCAN+rVV10.", "definition": "A binding energy is the energy that takes one electron out of that atom's core shell, with the other electrons relaxed and the nuclei held, as in the main line of an X-ray photoelectron spectrum (XPS). It counts from the clean face's vacuum level, with the substrate's own lines held where they are on the clean face, as spectra are aligned in practice. A measured spectrum counts from the sample's Fermi level, and so lies several eV lower, so it's the distances between the lines here, the substrate's included, that compare with one. A shift is this line less the other, so that a positive one is a higher binding energy. Its initial-state part is the change in the depth of the shell's Kohn–Sham level without a hole, and its final-state part is the rest, which is negative where the hole is better screened. Satellites, multiplets and vibrations are left out.", "method": "Plane-wave PAW DFT in VASP 6.6.1, in r²SCAN, HSE06 and PBEsol, all on that one structure, with a cutoff of 450 eV, real-space projectors, Gaussian smearing of 0.05 eV, the Γ point, and the Coulomb kernel cut off across the vacuum. The PAW files are Al_GW, N_GW, O, H, Si_GW and Cl_GW. Each energy is the difference of two self-consistent total energies, with and without the hole (ΔSCF). The hole is spherical and has no spin, and the rest of the core is frozen. The runs have no spin. The electron leaves the slab. Our own classical correction turns the thin slab, with a hole in every cell, into a thick solid with one hole. It treats the hole as a charge in a layered dielectric (after Komsa and Pasquarello, Phys. Rev. Lett. 110, 095505, 2013), whose permittivity is the slab's own answer to a field in r²SCAN. With a hole the bands' fillings are held, with few or no empty bands, so VASP's warnings of too few bands and of their order are expected. The energy is minimised until a step gains under 3 meV, or for at most 16 steps (twice, if those still gain over 30), in PBEsol from the ground state's orbitals, and then in each other functional from the last one's. That aims at the state which grows out of the ground state, though where the hole pulls an empty level down, electrons can drift into it. Charges are Bader's, from critic2, and count the hole's own. They're only a rough guide to a shift, since a hole makes its atom's basin swell, and the border between two atoms of one element moves easily. So a species' gain of Bader electrons overstates what the hole draws from the slab, most of all where its atom is bonded to the surface. A bond here is a distance within about 0.4 Å of the sum of two covalent radii. For H that is 0.3 Å, so a line's fragment may be named without an H that bridges to the surface.", "scale": "The calculation gives only differences, so each functional is made to match one measured line of each element, which no shift depends on: Si 2p3/2 at 107.1 eV in SiH4 gas (our estimate from the 107.3 eV that Ozaki et al., 2016 give for Si 2p, which we take for the doublet's centre); Cl 2p3/2 at 207.39 eV in HCl gas (as given by Beach, 1985); O 1s at 539.9 eV in H2O gas (as given by Ozaki et al., 2016); Al 2p3/2 at 72.7 eV from the Fermi level in aluminium (as given by Preobrajenski et al., 2021), with HSE06 made to match r²SCAN on AlCl3 gas instead; N 1s at 405.52 eV in NH3 gas (as given by Jana and Herbert, 2023). ", "known_errors": "Our lab check was on OH, water and small molecules on oxides, half of them on TiO₂. r²SCAN missed 14 measured shifts between two lines of one element in one sample by 0.30 eV on average, or 11% of their mean size (HSE06 by 0.31 eV and PBEsol by 0.29 eV), and by 1.1 at most, and had the right sign in 14 of the 14 of 0.2 eV or more. It missed 4 distances between lines of unlike elements by 0.34 eV on average, or 0.16% (HSE06 by 0.26 eV and PBEsol by 0.53 eV), and by 0.5 at most. That met our own marks. It had no case like this one, with such a species on this sort of substrate, so these values' errors may be larger. The scale of Al is set in a metallic crystal, and carries over to other materials less well. On such scales r²SCAN's binding energies of gases were off from measurements by -0.1 to +0.1 eV for Sn, -1.2 to -0.3 eV for Ti, -1.1 to -0.3 eV for Cr, +0.3 to +0.4 eV for Fe and +0.2 to +0.9 eV for Co (at most 0.3%), and no other element was tested. A distance between such a line and another element's has that error too, and shifts between like compounds should be surer. On the molecules by which we chose the PAW files, r²SCAN's shifts differed on average from those of all-electron PySCF, whose whole core relaxes, by 0.18 eV for Si (7%; 6 molecules; 0.11 eV in the final-state part alone), 0.09 eV for Cl (3%; 7 molecules; 0.03 eV in the final-state part alone), 0.03 eV for O (2%; 8 molecules; 0.05 eV in the final-state part alone), 0.15 eV for Al (6%; 6 molecules; 0.09 eV in the final-state part alone) and 0.04 eV for N (1%; 8 molecules; 0.02 eV in the final-state part alone). In tests on a few insulators and semiconductors, a line moved by 0.03 eV on average and 0.16 at most with the holes twice as far apart, at the same coverage (21 holes, in PBEsol); by 0.03 eV on average and 0.10 at most with a thicker slab (9 holes, in PBEsol); by 0.01 eV on average and 0.08 at most with a finer k-mesh (15 holes, in PBEsol); by 0.03 eV on average and 0.13 at most with a cutoff of 600 eV and exact projectors (9 holes, in r²SCAN). Between our thin slabs of one compound, the distance of the substrate's own lines from each other varies by up to about 0.4 eV (0.7 in SrTiO₃). No shift of a surface species from a free molecule was checked against measurements, and such a one also has the error of the face's vacuum level. The lines are for this coverage, and include the field of the species in the other cells. In three PBEsol tests outside metals, a quarter of the coverage moved a line by 0.14 to 0.37 eV, or 14 to 27% of the species' change to the vacuum level. A line also depends on its structure: bonds 0.02 Å shorter moved one molecule's Hf 4f by 0.22 eV.", "substrate": {"about": "Its own lines are of a hole on one atom near the clean slab's middle, which is only 6 Å under its outermost atoms, moved by their initial-state shifts to the mean of that element's atoms there.", "binding_energy_eV": {"Al 2p3/2": {"r²SCAN": 78.35, "HSE06": 78.31, "PBEsol": 78.13}, "N 1s": {"r²SCAN": 401.78, "HSE06": 401.89, "PBEsol": 401.87}}, "electronic_permittivity_in_the_slab's_middle_in_r²SCAN": 4.1, "change_of_the_vacuum_level_from_the_clean_face's_in_r²SCAN_eV": 0.54}, "lines": [{"line": "Si 2p3/2", "atom": "Si1", "which_is": "Si in Cl5Si2, bonded to 2 Cl and Si, and to O of the surface", "atoms_like_it_with_itself": 1, "bond_lengths_ang": {"Cl": [2.06, 2.07], "Si": [2.35], "surface O": [1.59]}, "height_over_the_clean_face's_outermost_heavy_atom_ang": 1.5, "binding_energy_eV": {"r²SCAN": 107.44, "HSE06": 107.56, "PBEsol": 107.24}, "shifts": [{"from": "free Si2Cl6's Si bonded to 3 Cl and Si", "eV": {"r²SCAN": -1.74, "HSE06": -1.74, "PBEsol": -1.81}, "initial-state_part_in_r²SCAN_eV": -0.92, "final-state_part_in_r²SCAN_eV": -0.82}], "in_r²SCAN": {"bader_charge_without_and_with_the_hole_e": [2.4, 1.68], "species'_gain_of_bader_electrons_with_the_hole": 0.27, "correction_for_the_hole's_images_already_included_eV": 4.23}}, {"line": "Cl 2p3/2", "atom": "Cl2", "which_is": "Cl in Cl5Si2, bonded to Si", "atoms_like_it_with_itself": 5, "bond_lengths_ang": {"Si": [2.06]}, "height_over_the_clean_face's_outermost_heavy_atom_ang": 1.5, "binding_energy_eV": {"r²SCAN": 204.83, "HSE06": 204.84, "PBEsol": 204.74}, "shifts": [{"from": "free Si2Cl6's Cl bonded to Si", "eV": {"r²SCAN": -1.62, "HSE06": -1.62, "PBEsol": -1.68}, "initial-state_part_in_r²SCAN_eV": -0.61, "final-state_part_in_r²SCAN_eV": -1.01}], "in_r²SCAN": {"bader_charge_without_and_with_the_hole_e": [-0.75, 0.0], "species'_gain_of_bader_electrons_with_the_hole": 0.12, "range_of_the_like_atoms'_initial-state_shifts_from_this_one_eV": [-0.07, 0.15], "correction_for_the_hole's_images_already_included_eV": 4.2}}, {"line": "Si 2p3/2", "atom": "Si3", "which_is": "Si in Cl5Si2, bonded to 3 Cl and Si", "atoms_like_it_with_itself": 1, "bond_lengths_ang": {"Cl": [2.04, 2.04, 2.05], "Si": [2.35]}, "height_over_the_clean_face's_outermost_heavy_atom_ang": 2.7, "binding_energy_eV": {"r²SCAN": 107.77, "HSE06": 107.91, "PBEsol": 107.58}, "shifts": [{"from": "free Si2Cl6's Si bonded to 3 Cl and Si", "eV": {"r²SCAN": -1.41, "HSE06": -1.39, "PBEsol": -1.47}, "initial-state_part_in_r²SCAN_eV": -0.54, "final-state_part_in_r²SCAN_eV": -0.87}], "in_r²SCAN": {"bader_charge_without_and_with_the_hole_e": [2.07, 1.36], "species'_gain_of_bader_electrons_with_the_hole": 0.13, "correction_for_the_hole's_images_already_included_eV": 4.37}}, {"line": "O 1s", "atom": "O4", "which_is": "surface O bonded to Al, and to Si of the species", "atoms_like_it_with_itself": 1, "bond_lengths_ang": {"Al": [1.74], "species Si": [1.59]}, "height_over_the_clean_face's_outermost_heavy_atom_ang": 0.0, "binding_energy_eV": {"r²SCAN": 536.41, "HSE06": 536.37, "PBEsol": 536.37}, "in_r²SCAN": {"bader_charge_without_and_with_the_hole_e": [-1.62, -0.92], "correction_for_the_hole's_images_already_included_eV": 4.05}}], "agreement_of_the_functionals": {"shifts_whose_sign_they_agree_on": 3, "shifts_whose_sign_they_disagree_on": 0, "their_mean_span": "0.07 eV, or 5% of the shifts' mean size"}, "clean_face's_top_atoms'_binding_energies_in_r²SCAN_eV": ["O bonded to H and Al, 0.0 Å deep: 536.44"], "structure": {"about": "In Å, with z along the outward normal. The atoms with lines are numbered, and the rest of the species and the slab's nearest atoms follow.", "cell_ang": [[10.556, 0.0, 0.0], [-4.685, 8.773, 0.0], [0.0, 0.0, 28.0]], "atoms": ["Si1 0.00 0.00 0.00", "Cl2 -0.03 2.06 0.05", "Si3 1.87 -0.75 1.21", "O4 -0.17 -0.61 -1.46", "Cl 3.21 0.71 1.65", "Cl 1.25 -1.55 2.98", "Cl 2.81 -2.25 0.17", "Cl -1.68 -0.59 1.07", "Al -0.43 -0.21 -3.14", "H 0.88 -2.64 -2.23", "H -2.63 -1.86 -0.78", "H 3.32 1.10 -1.03", "H -1.51 1.80 -2.28", "H 3.58 -1.16 -2.26", "H -2.00 3.88 -0.91", "H 1.21 3.24 -2.27", "N -1.32 1.44 -3.22", "N 1.21 0.00 -4.04", "N -1.53 -1.46 -4.02", "O 2.58 0.68 -1.49", "O 0.19 5.00 -1.52", "N 1.03 -2.94 -3.20", "H 0.90 5.40 -1.01", "O -3.06 -2.32 -1.50", "O -2.66 3.54 -1.51", "Al 2.32 1.23 -3.12"]}, "run_times": ["the ground state of a slab in VASP, in PBEsol and then r²SCAN and then HSE06, with its answer to a field (138 atoms): 1,072 s on 16 vCPUs (Intel Xeon).", "a core hole of a slab in VASP, in PBEsol and then r²SCAN and then HSE06, 4 runs (138 atoms): 549 to 940 s each on 16 vCPUs (AMD EPYC, Intel Xeon)."]}